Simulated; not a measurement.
{"formula": "La4Ni3Rh", "space_group": "Pmm2", "property": "Bader charges", "method": {"name": "r²SCAN, with Bader's analysis of the density", "program": "our DFT code", "known_error": "In our tests on over 100 crystals, our DFT code's and VASP's mean charges of an element differed by 0.01 e in the median, and by about 0.3 e at most, in perchlorates, where our DFT code's match a calculation with all the electrons."}, "notes": ["Sites are numbered by element in the order of the structure's list, and are given only where an element's atoms differ by 0.05 e or more.", "A Bader charge is not an oxidation state: in a salt it's usually smaller, and in an alloy it also counts how the atoms share the space.", "Our own script averages the atoms' charges, and gives any maximum of the density on a bond between two like atoms of a non-metal or metalloid to those atoms.", "Electrons between the atoms, as in an electride, count as an atom's unless the density has a maximum there."], "structure": {"cell": {"a": 3.87, "b": 4.323, "c": 10.983}, "sites": [["La", "1a", 0, 0, 0], ["La", "1b", 0, 0.5, 0.2687], ["La", "1c", 0.5, 0, 0.5021], ["La", "1d", 0.5, 0.5, 0.7697], ["Ni", "1a", 0, 0, 0.7044], ["Ni", "1b", 0, 0.5, 0.5651], ["Ni", "1c", 0.5, 0, 0.2191], ["Rh", "1d", 0.5, 0.5, 0.0483]], "relaxed_in": "r²SCAN", "starting_structure": "a calculated one from the Alexandria database"}, "values": {"mean_charges_e": {"La": 1.18, "Ni": -1.1, "Rh": -1.42}, "charges_of_unlike_sites_e": {"La1": 1.22, "La2": 1.19, "La3": 1.15, "La4": 1.16}, "mean_basin_volumes_Å3": {"La": 23.6, "Ni": 21.4, "Rh": 25.2}}, "ground_state": {"method": "r²SCAN", "program": "our DFT code", "energy_above_hull_meV_per_atom": 6, "magnetic_order": "none"}, "run_times": {"this_property": ["Our DFT code, r²SCAN single point with Bader charges (8 atoms, 528 k-points): 74 s on 4 vCPUs (AMD EPYC)."]}}